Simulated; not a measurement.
{"material": "amorphous SiO₂/largely crystalline HfO₂ with an oxide layer of 50% Al and 50% La", "family": "dipole layers between amorphous silica and largely crystalline hafnia", "design": {"dopant": "Al", "codopant": "La", "share": 50}, "added_cations_1e14_per_cm2": {"Al": 3.63, "La": 3.63}, "method": "Learned potentials made this structure. NEP89 quenched the two films, and PET-MAD relaxed them, and then, with every mass set to 25 u, melted the middle of the stack at 5000 K, held it at 3200 K for 4.5 ps, cooled it to 1400 K in 9 ps and then to 100 K, and relaxed it. r²SCAN at 500 eV (PAW, Γ point, dipole correction) then relaxed it for up to 12 steps, towards 0.12 eV/Å. Atoms tagged 0 stayed where the potentials put them, and those tagged 2 moved as one body. The undoped stacks' and crystalline oxides' values were calculated beforehand in the DFT code, with the same PAW files. A threshold shift is the vacuum step of a blank, which is the same stack with a layer of HfO₂, less this stack's.", "check_against_measurements": "This method missed its check: for six elements, differences between mean shifts were 0.32 V off, where 0.25 was allowed and predicting no change gives 0.44. That supports a large change's direction, and not its size. The other quantities are unchecked. Measured with Al alone, in other stacks: +40 mV for each 10¹⁴/cm² (Suarez-Segovia et al., IEEE Electron Device Letters), and +0.12 V for 0.56 nm of its oxide (Zheng et al., IEEE Transactions on Electron Devices, 2022).", "limits": "There is no silicon channel, gate metal or fixed charge, and the layer was put at the interface by hand. The potentials have no explicit long-range electrostatics. PET-MAD's energies favour large dipoles more than r²SCAN's do, so it probably exaggerates differences between layers. The slab's free faces can set its gap. The melt's height is fixed by an assumed volume for each oxide, which the added thickness mostly repeats.", "note": "This is one small glass. Its step scatters from glass to glass by 0.6 to 1.2 V, depending on the layer, so only the mean of many is a prediction. A state's shares are as the DFT code divides it among the atoms, and another division would give other shares.", "zero_of_the_shifts": "The blank only adds HfO₂ to HfO₂, which should shift nothing, yet its vacuum step lies 0.26 ± 0.05 V from that of the stack with no layer, for an unknown cause. So the zero of these shifts is unsure by about that much, and those from the blank were mostly more negative than the measured ones.", "threshold_shift_of_all_cells_V": {"mean": -0.405, "standard_error": 0.08, "cells": 128, "mean_from_the_stack_with_no_layer": -0.14}, "r2SCAN": {"vacuum_step_hafnia_less_silica_eV": -2.051, "slab_gap_eV": 4.111, "highest_filled_state_shares": {"O": 0.94, "Si": 0.03, "Hf": 0.0, "Al": 0.0, "La": 0.02}, "lowest_empty_state_shares": {"O": 0.39, "Si": 0.0, "Hf": 0.6, "Al": 0.0, "La": 0.0}, "threshold_shift_V": 0.712, "largest_force_left_eV_per_angstrom": 0.112, "dopants": {"Al": {"effective_coordination_number": 4.3, "oxygen_bond_angstrom": 1.809, "share_of_its_oxygens_on_Si": 0.25, "share_of_its_oxygens_on_Hf": 0.69}, "La": {"effective_coordination_number": 5.09, "oxygen_bond_angstrom": 2.402, "share_of_its_oxygens_on_Si": 0.65, "share_of_its_oxygens_on_Hf": 0.35}}, "Si_O_Si_bridges": 42, "oxygens_on_one_Si": 12, "O_O_bonds": 0}, "structure_from_the_learned_potentials": {"cell_angstrom": [10.5, 10.5, 29.0], "elements": "O Si O O O O Si O O O Si O O O Si O O Si O Si O Si O O O Si O Si Si O Si Si O O O O Si O O O O O Si O O O O O Si Si Si Si O O O O O O O O Si O O Si Si Si O O Si O Si O Hf O O O Hf Hf Hf O O O Hf Hf O O O Hf Hf O O Hf O O O O Hf O O Hf Hf Hf O O O O O O Hf O Hf O O O O O Hf O Hf Hf O Hf O Hf O O O O O O Hf O Hf O O O O O Hf Hf O O O O Al O O O O La O O O O O Al O O O Al La Al La La", "tags": "10101111011001011011101010001011110111000010000100101010010000010110110022222221112212211212111112211222112221112121212121212121221122121211121111111111111111111111", "positions_angstrom": [[9.371, 3.82, 14.801], [9.276, 6.598, 8.746], [1.907, 0.972, 12.566], [2.996, 5.014, 5.03], [8.818, 5.171, 12.507], [9.098, 7.722, 12.678], [1.445, 6.198, 15.318], [0.566, 3.152, 12.948], [1.563, 6.036, 6.76], [8.975, 6.336, 10.285], [0.57, 1.722, 12.16], [9.256, 2.443, 7.314], [2.486, 1.594, 8.754], [7.525, 0.433, 13.915], [8.118, 1.306, 7.203], [7.818, 0.652, 11.163], [4.509, 7.777, 10.667], [5.619, 5.34, 8.301], [3.892, 10.212, 11.464], [4.506, 9.401, 10.223], [1.58, 4.723, 14.615], [3.418, 9.474, 7.284], [0.062, 6.755, 14.66], [8.483, 7.932, 8.228], [7.843, 2.771, 12.787], [4.455, 5.193, 5.732], [5.246, 6.572, 5.37], [1.819, 4.564, 6.097], [0.552, 3.495, 14.523], [4.248, 5.209, 7.39], [9.669, 8.008, 14.178], [1.527, 2.656, 9.6], [4.958, 5.987, 15.152], [2.496, 3.476, 10.565], [0.328, 7.123, 8.693], [6.877, 6.939, 11.589], [8.144, 1.18, 12.623], [4.874, 5.687, 12.487], [0.644, 3.569, 8.601], [4.739, 2.2, 7.447], [10.146, 8.079, 6.319], [4.772, 8.794, 6.708], [8.428, 6.561, 11.77], [6.522, 4.073, 7.781], [7.016, 1.912, 6.169], [3.622, 9.763, 8.886], [6.17, 6.789, 7.828], [6.025, 9.842, 9.858], [5.922, 2.996, 6.69], [5.887, 7.631, 6.455], [6.658, 0.842, 10.016], [8.675, 8.676, 6.803], [8.496, 8.318, 15.315], [8.685, 10.321, 6.851], [0.428, 1.861, 10.556], [0.257, 4.085, 5.994], [2.465, 3.141, 6.618], [0.989, 7.656, 18.611], [2.119, 8.528, 7.137], [7.323, 1.287, 8.618], [10.026, 3.853, 7.447], [3.101, 0.407, 6.55], [5.366, 3.873, 5.43], [5.386, 6.482, 11.156], [0.922, 7.451, 7.199], [8.241, 4.118, 13.559], [6.953, 4.805, 14.23], [9.201, 5.213, 7.848], [5.3, 4.948, 13.945], [5.426, 5.403, 9.909], [3.167, 1.871, 7.298], [7.318, 8.254, 5.965], [9.667, 2.385, 22.441], [8.312, 9.388, 23.901], [3.061, 5.884, 23.911], [8.312, 5.884, 23.903], [9.68, 5.883, 22.434], [7.01, 4.132, 23.54], [9.679, 9.386, 22.432], [9.422, 5.885, 20.079], [6.317, 0.545, 18.081], [8.85, 5.839, 16.828], [1.765, 7.634, 23.541], [7.017, 7.635, 23.532], [4.395, 4.185, 18.338], [8.253, 0.648, 21.951], [5.862, 2.386, 23.969], [2.424, 0.998, 16.57], [8.065, 7.729, 19.807], [3.003, 4.127, 21.96], [3.511, 10.364, 18.023], [1.757, 0.636, 23.548], [6.894, 4.497, 18.032], [4.207, 9.376, 20.27], [4.105, 7.461, 18.426], [9.075, 8.346, 18.076], [5.269, 9.234, 18.342], [0.609, 2.385, 23.971], [5.532, 4.132, 22.156], [5.827, 2.571, 17.735], [3.013, 4.137, 19.831], [4.427, 5.885, 22.439], [0.284, 4.132, 22.158], [5.872, 5.89, 23.961], [0.794, 10.145, 16.76], [9.447, 2.452, 20.347], [3.016, 7.637, 21.957], [5.531, 0.639, 22.156], [4.415, 2.386, 22.448], [4.582, 8.76, 13.857], [2.916, 0.488, 19.876], [3.844, 2.303, 20.253], [5.873, 9.383, 23.962], [4.699, 3.473, 13.825], [5.542, 7.636, 22.145], [9.358, 9.441, 20.31], [7.01, 0.637, 23.54], [0.088, 9.322, 14.117], [4.427, 9.386, 22.44], [0.211, 9.557, 18.637], [3.053, 2.388, 23.929], [2.645, 7.639, 19.852], [8.254, 4.126, 21.952], [8.057, 4.164, 19.833], [0.62, 5.888, 23.965], [1.622, 9.448, 20.155], [3.061, 9.388, 23.913], [6.892, 2.466, 19.672], [0.283, 0.639, 22.157], [3.002, 0.648, 21.962], [5.464, 5.904, 18.707], [6.9, 5.942, 20.13], [1.759, 4.132, 23.547], [8.304, 2.386, 23.92], [5.147, 8.8, 16.348], [0.294, 7.635, 22.148], [9.394, 3.744, 18.159], [8.267, 7.637, 21.947], [7.865, 0.635, 19.726], [0.362, 5.594, 18.532], [4.226, 5.823, 20.351], [0.619, 9.382, 23.964], [7.316, 2.676, 16.402], [0.876, 2.253, 15.56], [8.213, 7.441, 16.824], [4.278, 1.924, 16.624], [3.026, 0.173, 14.963], [5.628, 1.932, 10.538], [1.764, 5.811, 20.015], [5.385, 0.154, 14.964], [2.59, 7.305, 15.026], [1.312, 5.764, 16.85], [1.321, 1.166, 18.773], [6.828, 9.315, 19.843], [1.249, 3.688, 18.913], [10.447, 2.356, 18.858], [6.758, 7.447, 17.966], [9.759, 1.002, 12.843], [9.306, 0.828, 18.314], [8.249, 4.174, 16.779], [3.921, 2.372, 11.854], [4.36, 7.626, 15.184], [2.465, 9.275, 13.121], [9.537, 0.403, 15.457]]}, "structure_after_r2SCAN": {"cell_angstrom": [10.5, 10.5, 29.0], "elements": "O Si O O O O Si O O O Si O O O Si O O Si O Si O Si O O O Si O Si Si O Si Si O O O O Si O O O O O Si O O O O O Si Si Si Si O O O O O O O O Si O O Si Si Si O O Si O Si O Hf O O O Hf Hf Hf O O O Hf Hf O O O Hf Hf O O Hf O O O O Hf O O Hf Hf Hf O O O O O O Hf O Hf O O O O O Hf O Hf Hf O Hf O Hf O O O O O O Hf O Hf O O O O O Hf Hf O O O O Al O O O O La O O O O O Al O O O Al La Al La La", "tags": "10101111011001011011101010001011110111000010000100101010010000010110110022222221112212211212111112211222112221112121212121212121221122121211121111111111111111111111", "positions_angstrom": [[9.308, 3.729, 14.723], [9.276, 6.598, 8.746], [1.832, 0.871, 12.428], [2.996, 5.014, 5.03], [8.686, 5.113, 12.461], [9.145, 7.654, 12.551], [1.386, 6.04, 15.156], [0.405, 3.045, 12.814], [1.563, 6.036, 6.76], [8.937, 6.254, 10.249], [0.488, 1.612, 12.043], [9.256, 2.443, 7.314], [2.486, 1.594, 8.754], [7.47, 0.291, 13.781], [8.118, 1.306, 7.203], [7.848, 0.537, 11.069], [4.472, 7.749, 10.652], [5.619, 5.34, 8.301], [3.952, 10.185, 11.472], [4.519, 9.37, 10.204], [1.507, 4.591, 14.408], [3.418, 9.474, 7.284], [-0.019, 6.622, 14.578], [8.483, 7.932, 8.228], [7.821, 2.658, 12.711], [4.455, 5.193, 5.732], [5.246, 6.572, 5.37], [1.819, 4.564, 6.097], [0.472, 3.368, 14.386], [4.248, 5.209, 7.39], [9.638, 7.902, 14.077], [1.476, 2.615, 9.585], [4.897, 5.834, 15.157], [2.385, 3.42, 10.612], [0.328, 7.123, 8.693], [6.85, 6.966, 11.567], [8.124, 1.066, 12.53], [4.897, 5.646, 12.486], [0.644, 3.569, 8.601], [4.739, 2.2, 7.447], [10.146, 8.079, 6.319], [4.772, 8.794, 6.708], [8.38, 6.514, 11.714], [6.522, 4.073, 7.781], [7.016, 1.912, 6.169], [3.622, 9.763, 8.886], [6.17, 6.789, 7.828], [6.031, 9.78, 9.801], [5.922, 2.996, 6.69], [5.887, 7.631, 6.455], [6.657, 0.779, 9.98], [8.675, 8.676, 6.803], [8.388, 8.152, 15.127], [8.685, 10.321, 6.851], [0.341, 1.763, 10.442], [0.257, 4.085, 5.994], [2.465, 3.141, 6.618], [0.82, 7.448, 18.338], [2.119, 8.528, 7.137], [7.323, 1.287, 8.618], [10.026, 3.853, 7.447], [3.101, 0.407, 6.55], [5.366, 3.873, 5.43], [5.368, 6.469, 11.154], [0.922, 7.451, 7.199], [8.171, 4.011, 13.482], [6.911, 4.654, 14.262], [9.201, 5.213, 7.848], [5.26, 4.838, 13.915], [5.423, 5.398, 9.906], [3.167, 1.871, 7.298], [7.318, 8.254, 5.965], [9.455, 2.17, 22.162], [8.1, 9.174, 23.623], [2.85, 5.669, 23.632], [8.1, 5.669, 23.624], [9.468, 5.668, 22.155], [6.798, 3.917, 23.261], [9.468, 9.171, 22.154], [9.242, 5.682, 19.827], [6.214, 0.34, 17.818], [8.821, 5.669, 16.715], [1.553, 7.419, 23.262], [6.805, 7.42, 23.254], [4.27, 3.939, 18.069], [8.041, 0.434, 21.672], [5.65, 2.172, 23.69], [2.339, 0.817, 16.31], [7.889, 7.513, 19.536], [2.792, 3.912, 21.681], [3.391, 10.214, 17.78], [1.545, 0.422, 23.269], [6.766, 4.311, 17.696], [4.042, 9.158, 20.008], [3.953, 7.271, 18.128], [8.912, 8.195, 17.843], [5.123, 9.057, 18.102], [0.398, 2.17, 23.692], [5.321, 3.917, 21.877], [5.75, 2.364, 17.424], [2.853, 3.931, 19.54], [4.216, 5.67, 22.16], [0.072, 3.917, 21.879], [5.66, 5.675, 23.682], [0.712, 10.003, 16.587], [9.252, 2.229, 20.076], [2.804, 7.422, 21.678], [5.32, 0.424, 21.878], [4.203, 2.171, 22.169], [4.467, 8.519, 13.638], [2.749, 0.283, 19.624], [3.661, 2.099, 20.002], [5.661, 9.168, 23.684], [4.651, 3.379, 13.746], [5.33, 7.421, 21.866], [9.183, 9.254, 20.052], [6.798, 0.422, 23.261], [0.048, 9.214, 14.064], [4.215, 9.171, 22.162], [0.079, 9.35, 18.418], [2.841, 2.173, 23.65], [2.484, 7.406, 19.561], [8.042, 3.911, 21.673], [7.878, 3.97, 19.545], [0.408, 5.673, 23.686], [1.481, 9.21, 19.904], [2.849, 9.173, 23.634], [6.727, 2.278, 19.38], [0.072, 0.424, 21.878], [2.79, 0.433, 21.683], [5.29, 5.691, 18.372], [6.701, 5.718, 19.831], [1.547, 3.917, 23.268], [8.092, 2.172, 23.641], [5.052, 8.659, 16.116], [0.082, 7.42, 21.869], [9.251, 3.53, 17.908], [8.055, 7.422, 21.668], [7.707, 0.429, 19.438], [0.182, 5.38, 18.248], [4.046, 5.624, 20.048], [0.408, 9.167, 23.685], [7.301, 2.426, 16.161], [0.801, 2.125, 15.406], [8.104, 7.246, 16.606], [4.214, 1.693, 16.312], [2.901, -0.04, 14.727], [5.647, 1.851, 10.562], [1.586, 5.593, 19.737], [5.283, -0.059, 14.645], [2.513, 7.145, 14.837], [1.315, 5.543, 16.673], [1.131, 0.958, 18.642], [6.661, 9.104, 19.591], [1.096, 3.472, 18.629], [10.289, 2.154, 18.617], [6.628, 7.23, 17.699], [9.723, 0.856, 12.77], [9.156, 0.634, 18.025], [8.169, 3.994, 16.496], [3.862, 2.274, 11.796], [4.259, 7.463, 15.018], [2.334, 9.107, 12.91], [9.385, 0.3, 15.395]]}, "run_times": ["melt and quench of 2 cells with the learned potential PET-MAD, 64 runs (164 atoms): 2,289 to 4,539 s each on 4 vCPUs (AMD EPYC, Intel Xeon).", "r²SCAN relaxation, 128 runs (164 atoms): 127 to 995 s each on 16 vCPUs (AMD EPYC, Intel Xeon).", "HSE06 single point, 4 runs (164 atoms): 463 to 758 s each on 16 vCPUs (AMD EPYC)."]}